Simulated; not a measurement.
{"property": "capture of carriers at a defect's level", "host": "crystalline InGaZnO₄, with Ga and Zn ordered in rows", "formula": "InGaZnO4", "space_group": "P2/m", "defect": "a vacancy of O next to a vacancy of Zn", "symbol": "v_O–v_Zn", "level": "(+2/+1)", "lies_on": "site 1 of O's 4 kinds (2 Ga and 2 Zn at a mean 1.99 Å in the crystal)", "method": "Every value is calculated by DFT, and not measured, in our plane-wave PAW DFT code. Each is under its method's name: the screened hybrid HSE06; DD-r²SCAN, which is r²SCAN with a share of 1/ε∞ = 0.247 of unscreened exact exchange; the middle-range hybrid HISS; or plain r²SCAN, whose gap is too narrow. The cell has 168 sites, on r²SCAN's lattice, with one mean-value k-point and smooth cutoffs centred on 510 eV (HSE06 and HISS) and 540 eV (DD-r²SCAN and r²SCAN). Each charge's start came from a search of many sites, shapes and spins in r²SCAN and HSE06, on an earlier build, or from further HSE06 relaxations that bettered it. HSE06 relaxed those starts. To find two states that a downhill path joins, one charge's structure is then given the other charge and relaxed. Each method relaxed both states at those spins, and followed each along the line through the minima, with closed shells kept unpolarised. Lower electronic states were searched for at both minima's structures, and not at the other points. The points take a looser SCF tolerance than the default, which moved a test's energy by under 0.2 meV. Where the carrier leaves its orbital on the defect, the difference of the two curves is extended as a straight line. Levels have Kumagai and Oba's correction (Phys. Rev. B 89, 195205), and count from that method's own band edges. The ions beyond the cell are added, as a second vibration that a point charge displaces, to the relaxation energies, Huang–Rhys factors, light, barriers and cross-sections. Cross-sections follow Alkauskas, Yan and Van de Walle (Phys. Rev. B 90, 075202), on each method's anharmonic curves. All take HSE06's electron–phonon coupling with the bands within 26 meV of the edge, uncorrected for the cell's charge, and a point charge's Sommerfeld factor at HSE06's harmonic mean mass. That analysis is by our own code. There is no spin–orbit coupling, dispersion term, vibrational entropy or narrowing of the gap by vibrations.", "lab_check": {"result": "This kind missed most of the marks that were set before it was compared with measurements. Only its levels passed. The figures are HSE06's, mostly for Si, Ge and GaN, and no gate oxide or silicon nitride was checked.", "levels": "Passed in HSE06 and DD-r²SCAN, and missed in the other two. 55 of 57 were found, and missed by 0.13 eV on average (10% of the gap), and by up to 0.67. DD-r²SCAN's missed by 0.13, HISS's by 0.18 and r²SCAN's by 0.28. Differences within a host missed by 0.14 eV, which is 90% of their mean size, though those over 0.2 eV had the right sign in 93% of pairs. The only three in oxides (Ga₂O₃ and ZnO) were all about 0.4 eV too shallow (34 to 71% of their depth). HSE06's gaps of GaN and AlN are 8% too narrow, and the other hybrids' 5 to 16% too wide. Oxides' gaps may be further off.", "relaxation_energies": "Missed. 20 were too large by 0.17 eV on average (53% of the measured mean), as an offset and not a factor, and the other hybrids' were larger still. In GaN about 0.07 eV of that comes from how the measured ones are defined. Changes within a host were good to 28%, and those over 0.1 eV had the right sign in 96% of pairs. Ten phonon energies were 37% too low, largely as they leave out the ions beyond the cell.", "light": "Missed. All 16 energies were too low, by 0.45 eV on average (17%; DD-r²SCAN's missed by 12% and HISS's by 11%) and by up to 1.3 in ZnO, though changes over 0.2 eV within a host all had the right sign. Ten widths in GaN were within 11% on average, but their order was unreliable.", "cross_sections": "Missed badly. 30 of 44 got a value. The 16 that release under three times their relaxation energy were off by a median factor of 10, and by up to 10⁵. The other 14 were off by a median factor of about 6,000, and by up to 10¹⁰ or more, nearly all too low, as were all 7 at attractive centres.", "barriers": "Missed. The cross-sections' own had a value for only 11, which missed by 0.02 eV on average, or as much as their size. Of the 16 classical barriers on the curves, 8 were under 0.1 eV, and the rest were 0.12 to 2.3 eV. So a high barrier or a small cross-section here doesn't show that the real capture is slow."}, "known_error": "A random sample, of 69 levels of 25 defects, was repeated in HSE06 in a cell about twice as large, at one k-point. In gaps over 2 eV the levels moved by 0.3% of the gap on average, the relaxation energies by 1.5% of their mean and the barriers by 5% of theirs. In narrower gaps those were 1.3%, 7% and 27%, the last mostly in a few cases. Cross-sections typically moved under twofold, but at worst by over 10⁵ (in Ge). By the later, fuller set of those repeats, about one in nine distances between the minima, and one in seven Huang–Rhys factors, moved by 10% or more. Searching 26 crossings in all coordinates changed their barriers by about 20% of their mean, and lowered 5 by over 0.1 eV. In a small cell, VASP's HSE06 repeated 172 sums of the two relaxation energies to 0.3% of their mean in the wider gaps, and to 0.5% in the narrower. In one more it ended in another electronic state, and was 55% higher. A barrier that rests on an extended curve is rough. Searching 61 defects again, with three times the random moves, found a lower state at 7 of their 183 stable charges (4%).", "definitions": "Q is the mass-weighted distance along the straight line from the higher charge's minimum (x = 0) to the lower's (x = 1). A charge's relaxation energy is its energy at the other's structure above its own minimum. Its phonon energy is from the cell's curvature along Q about that minimum, and its Huang–Rhys factor counts the phonons in its relaxation. A barrier on the curves is the least classical energy at which the two states meet, with the carrier at its band's edge. Tunnelling or a crossing off the line can make a real activation energy far lower, and a repulsive centre's field adds to it. Marcus's is (released − λ)²/4λ, for the mean relaxation energy λ, where the two are within twofold. A capture is inverted if it releases more than the final charge's relaxation energy. Light's energies are vertical ones, between the level and that band's edge. They're given where they lie in the gap and both charges keep the carrier on the defect, and don't show that it glows. A width is at half height, for a Gaussian. It takes one vibration along the line for all those in the cell, and so is narrower than they would give wherever soft and stiff ones both take part. A cross-section is for direct capture by many phonons alone, into one final structure, and is the coefficient over √(3kT/m), with the density-of-states mass. It leaves out capture through excited or hydrogen-like states, other vibrations, Auger capture and light, so a real one can be far larger. The carrier is taken to be in its band, though many oxides trap holes by themselves. A host's atom between the sites, with an empty site beside it, has sometimes just swung aside by about 1 Å, with its bonds whole. A small v is a vacancy.", "notes_with_values_in_HSE06_unless_they_name_another_method": ["Some of these results are doubtful; see the notes after them."], "band_gap_eV": {"HSE06": 3.02, "DD-r²SCAN": 4.08, "HISS": 4.04, "r²SCAN": 1.79}, "level_above_valence_band_eV": {"HSE06": 2.94, "DD-r²SCAN": 3.54, "HISS": 3.68, "r²SCAN": 1.89}, "distance_between_the_minima_u½Å": {"HSE06": 4.13, "DD-r²SCAN": 4.27, "HISS": 4.35, "r²SCAN": 4.06}, "longest_move_of_an_atom_Å": {"HSE06": 0.32, "DD-r²SCAN": 0.33, "HISS": 0.33, "r²SCAN": 0.32}, "part_of_each_relaxation_energy_from_ions_beyond_the_cell_eV": 0.26, "states": [{"charge": 2, "net_spin_μB": 0, "structure_in_HSE06": "One O lies between the sites, with 1 O at 1.46 Å and 1 In at 2.12 Å. A 5-fold site of Zn is empty, 1.43 Å from the O. A 4-fold site of O is empty, 1.16 Å from the O. A 4-fold site of O is empty, 2.78 Å from the O.", "relaxation_energy_eV": {"HSE06": 1.38, "DD-r²SCAN": 1.51, "HISS": 1.62, "r²SCAN": 1.19}, "phonon_energy_meV": {"HSE06": 23, "DD-r²SCAN": 24, "HISS": 24, "r²SCAN": 22}, "Huang_Rhys_factor": {"HSE06": 52.0, "DD-r²SCAN": 57.0, "HISS": 60.0, "r²SCAN": 47.0}}, {"charge": 1, "net_spin_μB": 1, "structure_in_HSE06": "One O lies between the sites, with 1 O at 1.46 Å and 1 In at 2.12 Å. A 5-fold site of Zn is empty, 1.45 Å from the O. A 4-fold site of O is empty, 1.15 Å from the O. A 4-fold site of O is empty, 2.81 Å from the O.", "relaxation_is_a_rough_one_from_an_extended_curve_in": "HSE06, DD-r²SCAN, HISS and r²SCAN", "relaxation_energy_eV": {"HSE06": 1.19, "DD-r²SCAN": 1.12, "HISS": 1.2, "r²SCAN": 0.97}, "phonon_energy_meV": {"HSE06": 21, "DD-r²SCAN": 23, "HISS": 23, "r²SCAN": 18}, "Huang_Rhys_factor": {"HSE06": 49.0, "DD-r²SCAN": 42.0, "HISS": 44.0, "r²SCAN": 44.0}}], "electron_capture": {"reaction": "v_O–v_Zn(+2) + e⁻ → v_O–v_Zn(+1)", "centre": "attractive", "energy_released_eV": {"HSE06": 0.08, "DD-r²SCAN": 0.54, "HISS": 0.36, "r²SCAN": -0.1}, "barrier_rests_on_an_extended_curve_in": "HSE06, DD-r²SCAN, HISS and r²SCAN", "barrier_on_the_curves_eV": {"DD-r²SCAN": 0.08}, "Marcus's_barrier_eV": {"HSE06": 0.28, "DD-r²SCAN": 0.11, "HISS": 0.19, "r²SCAN": 0.32}, "absorbed_light_that_frees_the_carrier_eV": {"HSE06": 1.46, "DD-r²SCAN": 2.06, "HISS": 1.98, "r²SCAN": 1.09}, "doubts_on_the_cross_section": "An attractive centre often captures much faster through its hydrogen-like states. A value over 1.7e-13 cm² passes what s-wave scattering allows at 300 K, so it only shows that the capture is very fast.", "direct_multiphonon_cross_section_at_300_K_cm²": {"HSE06": 4.7e-16, "DD-r²SCAN": 7.9e-13, "HISS": 3.1e-14, "r²SCAN": 7.7e-17}, "its_range_among_the_hybrids_in_decades": 3.2, "in_HSE06": {"coupling_eV_per_u½Å": 0.26, "coupling_taken_at": "v_O–v_Zn(+1)", "Sommerfeld_factor_at_300_K": 14.0, "coefficient_at_300_K_cm³_per_s": 1.1e-08, "cross_section_cm²": {"150 K": 7.3e-19, "450 K": 5.2e-15}, "its_activation_energy_near_300_K_eV": 0.18}}, "hole_capture": {"reaction": "v_O–v_Zn(+1) + h⁺ → v_O–v_Zn(+2)", "centre": "repulsive", "energy_released_eV": {"HSE06": 2.94, "DD-r²SCAN": 3.54, "HISS": 3.68, "r²SCAN": 1.89}, "barrier_rests_on_an_extended_curve_in": "r²SCAN", "barrier_on_the_curves_eV": {"r²SCAN": 0.09}, "Marcus's_barrier_eV": {"HSE06": 0.53, "DD-r²SCAN": 0.94, "HISS": 0.91, "r²SCAN": 0.15}, "emitted_light_eV": {"HSE06": 1.56, "DD-r²SCAN": 2.03, "HISS": 2.06, "r²SCAN": 0.7}, "its_width_at_0_K_eV": {"HSE06": 0.51, "DD-r²SCAN": 0.52, "HISS": 0.54, "r²SCAN": 0.48}, "direct_multiphonon_cross_section_at_300_K_cm²": {"HSE06": 1e-24, "DD-r²SCAN": "under 1e-24", "HISS": "under 1e-24", "r²SCAN": 7.1e-21}, "in_HSE06": {"coupling_eV_per_u½Å": 0.0083, "coupling_taken_at": "v_O–v_Zn(+1)", "Sommerfeld_factor_at_300_K": 0.00055, "coefficient_at_300_K_cm³_per_s": 8.2e-18, "cross_section_cm²": {"150 K": "under 1e-24", "450 K": 5.2e-23}}}, "agreement_between_methods": {"the_level_lies": {"in the gap's upper half": "HSE06, DD-r²SCAN and HISS", "outside the gap": "r²SCAN"}, "the_lower_barrier_on_the_curves_is": {"the electron's": "HSE06, DD-r²SCAN and HISS", "the hole's": "r²SCAN"}, "the_electron's_capture_is": {"not inverted": "HSE06, DD-r²SCAN, HISS and r²SCAN"}, "the_hole's_capture_is": {"inverted": "HSE06, DD-r²SCAN, HISS and r²SCAN"}, "range_of_λ_among_the_hybrids_as_percent_of_its_mean": 10}, "atoms_in_HSE06": {"orbital_that_takes_the_carrier": "By Löwdin's projections at x = 0.75 and one k-point, which can make like atoms differ, it has 33% on Ga1 (mostly p), 9% on Zn1 (mostly s), 6% on O4 (mostly p) and 6% on O9 (mostly p), and 10% on the half of the atoms that is furthest from the defect.", "bonds_and_near_distances_that_change_most_Å_from_+2_to_+1": ["Ga1–Zn1 3.761 → 3.219", "Ga1–Ga2 3.447 → 3.277", "Ga1–O4 1.949 → 2.096", "In4–O9 2.368 → 2.241", "Ga2–Zn1 3.451 → 3.327", "Zn3–O4 2.154 → 2.039", "O4–Zn2 2.142 → 2.027", "O9–In5 2.310 → 2.217", "Ga1–O9 1.853 → 1.946"], "shortest_distances_between_a_vacancy's_neighbours_Å": ["O–O 1.46 → 1.46 (3.07 in the perfect crystal)", "O–O 2.96 → 2.99 (2.72 in the perfect crystal)", "O–O 3.02 → 3.03 (2.92 in the perfect crystal)", "O–O 3.11 → 3.10 (2.97 in the perfect crystal)", "Ga–Ga 3.45 → 3.28 (3.08 in the perfect crystal)", "Ga–Zn 3.45 → 3.33 (3.19 in the perfect crystal)"], "columns": "atom | place at x = 0, in Å from the defect's middle | move to x = 1, in Å | moments at x = 0 and 1, in μB | Bader charges likewise", "nearest_atoms": ["O1 | 0.57 -0.67 -0.48 | 0.00 -0.02 -0.02 | 0.00 0.01 | -0.67 -0.67", "O2 | 1.37 -1.19 0.62 | -0.01 -0.02 -0.02 | 0.00 0.00 | -0.75 -0.75", "In1 | 1.55 -1.43 -2.21 | 0.00 0.00 -0.02 | 0.00 0.00 | 1.97 1.96", "O3 | -2.03 -1.49 1.02 | 0.01 0.02 0.00 | 0.00 0.00 | -1.31 -1.32", "Ga1 | 1.70 2.60 0.78 | -0.30 -0.12 -0.02 | 0.00 0.34 | 1.95 1.54", "Zn1 | -2.06 2.51 0.71 | 0.24 -0.08 0.01 | 0.00 0.16 | 1.33 1.22", "In2 | -0.18 1.58 -2.29 | 0.01 0.02 -0.04 | 0.00 0.02 | 1.96 1.94", "O4 | 1.27 2.34 2.66 | 0.06 0.04 0.19 | 0.00 0.07 | -1.33 -1.33", "In3 | -1.96 -1.47 -2.36 | 0.01 0.01 0.01 | 0.00 0.00 | 1.95 1.95", "Ga2 | -0.19 1.44 3.42 | 0.02 0.02 0.03 | 0.00 0.03 | 1.96 1.95", "O5 | -0.11 -0.34 3.04 | 0.01 0.02 0.02 | 0.00 0.01 | -1.31 -1.31", "O6 | -1.70 2.40 2.82 | 0.00 0.01 0.08 | 0.00 0.03 | -1.33 -1.33", "O7 | 1.41 0.52 -3.15 | 0.00 -0.02 -0.04 | 0.00 0.00 | -1.28 -1.29", "O8 | -1.76 0.48 -3.27 | 0.01 0.00 -0.02 | 0.00 0.00 | -1.30 -1.31", "O9 | 1.39 2.45 -1.04 | 0.07 0.03 -0.14 | 0.00 0.07 | -1.32 -1.31", "In4 | 3.15 1.49 -2.30 | -0.01 0.02 0.00 | 0.00 0.01 | 1.98 1.98", "Zn2 | 3.13 1.48 3.28 | -0.03 0.02 0.00 | 0.00 0.01 | 1.35 1.35", "Zn3 | 1.50 4.39 3.30 | 0.00 -0.03 0.01 | 0.00 0.01 | 1.36 1.36", "In5 | 1.47 4.40 -2.28 | 0.01 0.00 -0.02 | 0.00 0.01 | 1.98 1.98"]}, "curves_in_HSE06": {"columns": "x | Q in u½Å | the cell's energy in eV above its own minimum, of v_O–v_Zn(+2) | of v_O–v_Zn(+1). Brackets mark a point that the curve leaves out, as one charge's electrons are changing their state there or before it, and a dash one that wasn't obtained.", "points": ["-1.62 | -6.70 | 2.597 | (2.883)", "-1.17 | -4.85 | 1.391 | (1.696)", "-0.75 | -3.12 | 0.589 | (0.902)", "-0.36 | -1.47 | 0.134 | (0.437)", "0.00 | 0.00 | 0.000 | (0.252)", "0.25 | 1.03 | 0.069 | (0.207)", "0.50 | 2.06 | 0.278 | (0.141)", "0.75 | 3.10 | 0.628 | 0.047", "1.00 | 4.13 | 1.115 | 0.000", "1.46 | 6.01 | 2.317 | 0.216", "1.75 | 7.22 | 3.254 | 0.611", "2.12 | 8.74 | 4.538 | 1.399", "2.51 | 10.36 | (5.971) | 2.591"]}, "host_crystal": {"primitive_cell_Å": ["6.6346 0.0248 0.0275", "-1.6479 2.8543 0.0000", "1.6985 0.9806 8.6074"], "supercell_matrix": [[-2, -3, 1], [0, 3, -1], [-1, -3, -1]], "nearest_image_Å": 13.2, "means_over_directions_in_r²SCAN": {"optical_permittivity": 4.05, "static_permittivity": 11.9, "mean_longitudinal_optical_phonon_meV": 70}, "masses_of_one_band_and_valley_in_HSE06": {"electron": {"density_of_states": 0.25, "harmonic_mean": 0.25}, "hole": {"density_of_states": 2.1, "harmonic_mean": 1.7}}}, "notes_on_the_results": {"notes_with_values_in_HSE06_unless_they_name_another_method": ["This v_O–v_Zn(+1) lies 2.03 eV above the lowest that was found at that charge, and so is metastable. The level between the two charges' lowest states is at 0.91 eV from the valence band's edge.", "v_O–v_Zn(+1) is never the lowest charge (a negative U), by at least 0.17 eV: +2 and 0 are equal at 0.74 eV from the valence band's edge.", "In r²SCAN the level lies outside the gap, so one of the two charges would give up its carrier to a band."]}, "run_times": ["HSE06 relaxation and search for lower electronic states in our DFT code, 4 runs (166 atoms): 22 to 105 s each on one H100.", "HSE06 in our DFT code: both charges' relaxations, the points of both curves, and the searches for lower electronic states (166 atoms): 194 s on one H100.", "HSE06 relaxation of the perfect supercell, and band edges in the primitive cell, in our DFT code (168 atoms): 20 s on one H200.", "HSE06 electron–phonon couplings with the band edges in our DFT code (166 atoms): 106 s on one H100.", "DD-r²SCAN in our DFT code: both charges' relaxations, the points of both curves, and the searches for lower electronic states (166 atoms): 247 s on one H100.", "DD-r²SCAN relaxation of the perfect supercell, and band edges in the primitive cell, in our DFT code (168 atoms): 27 s on one H200.", "HISS in our DFT code: both charges' relaxations, the points of both curves, and the searches for lower electronic states (166 atoms): 248 s on one H100.", "HISS relaxation of the perfect supercell, and band edges in the primitive cell, in our DFT code (168 atoms): 41 s on one H200.", "r²SCAN in our DFT code: both charges' relaxations, the points of both curves, and the searches for lower electronic states (166 atoms): 1,559 s on 32 vCPUs (AMD EPYC 9755).", "r²SCAN relaxation of the perfect supercell, and band edges in the primitive cell, in our DFT code (168 atoms): 18 s on 32 vCPUs (AMD EPYC)."]}